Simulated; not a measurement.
{"formula": "Sr3Co(CN)3", "space_group": "P6_3/m", "property": "infrared spectrum", "method": {"name": "r²SCAN, from the harmonic vibrations at Γ and the Born charges", "program": "dft", "known_error": "In our tests of r²SCAN on 200 measured infrared and Raman lines of 41 crystals, half of the frequencies were within 1.6% and nine in ten within 7%, soft ones worst, but no intensity was compared with a measurement."}, "notes": ["By symmetry, the optical modes are 6Ag + 3E1g + 7E2g, seen in Raman spectra alone; 3Au + 6E1u, seen in infrared spectra alone; and 4Bg + 6Bu + 3E2u, seen in neither.", "The lines are at their harmonic, transverse frequencies. Stability away from Γ wasn't calculated. Intensities are areas, averaged over directions and for a mole of the formula as it's written. A relative one has the largest as 100, and is null where symmetry forbids the line. Brackets give the direction of the field that is absorbed. Only the main shares of the kinetic energy are given. A line with no motion named may still stretch bonds.", "The remaining notes are on the crystal's structure and ground state.", "The gap in r²SCAN is typically 20 to 30% too narrow, by our tests."], "values": {"infrared_active_lines": 9, "strongest_line_cm-1": 1702, "its_intensity_km_per_mol": 8574, "total_intensity_km_per_mol": 11432, "highest_polar_longitudinal_frequency_cm-1": 1764, "lines": [{"frequency_cm-1": 59, "symmetry": "E2g", "relative_intensity": null, "raman_active": true, "kinetic_energy": "Sr 48%, N 25%, Co 19%"}, {"frequency_cm-1": 69, "symmetry": "Bu", "relative_intensity": null, "raman_active": false, "kinetic_energy": "Sr 93%"}, {"frequency_cm-1": 86, "symmetry": "E1g", "relative_intensity": null, "raman_active": true, "kinetic_energy": "Sr 80%"}, {"frequency_cm-1": 87, "symmetry": "Ag", "relative_intensity": null, "raman_active": true, "kinetic_energy": "Sr 83%, N 16%"}, {"frequency_cm-1": 88, "symmetry": "E2g", "relative_intensity": null, "raman_active": true, "kinetic_energy": "Sr 77%"}, {"frequency_cm-1": 100, "symmetry": "E1u (⊥ c)", "relative_intensity": 0, "raman_active": false, "kinetic_energy": "Sr 87%"}, {"frequency_cm-1": 102, "symmetry": "E2u", "relative_intensity": null, "raman_active": false, "kinetic_energy": "Sr 87%"}, {"frequency_cm-1": 110, "symmetry": "Bg", "relative_intensity": null, "raman_active": false, "kinetic_energy": "Co 50%, Sr 40%"}, {"frequency_cm-1": 112, "symmetry": "Ag", "relative_intensity": null, "raman_active": true, "kinetic_energy": "Sr 93%"}, {"frequency_cm-1": 143, "symmetry": "Au (∥ c)", "relative_intensity": 2, "raman_active": false, "kinetic_energy": "Co 77%, Sr 16%"}, {"frequency_cm-1": 146, "symmetry": "Bu", "relative_intensity": null, "raman_active": false, "kinetic_energy": "Sr 87%"}, {"frequency_cm-1": 147, "symmetry": "E2g", "relative_intensity": null, "raman_active": true, "kinetic_energy": "Sr 61%, N 29%"}, {"frequency_cm-1": 148, "symmetry": "Bg", "relative_intensity": null, "raman_active": false, "kinetic_energy": "Sr 52%, Co 41%"}, {"frequency_cm-1": 159, "symmetry": "E1u (⊥ c)", "relative_intensity": 7, "raman_active": false, "kinetic_energy": "N 40%, Sr 30%, Co 22%"}, {"frequency_cm-1": 177, "symmetry": "Bu", "relative_intensity": null, "raman_active": false, "kinetic_energy": "N 73%, Sr 18%", "motion": "shifts CN groups"}, {"frequency_cm-1": 206, "symmetry": "E1u (⊥ c)", "relative_intensity": 10, "raman_active": false, "kinetic_energy": "N 57%, Co 19%, Sr 17%"}, {"frequency_cm-1": 210, "symmetry": "E2g", "relative_intensity": null, "raman_active": true, "kinetic_energy": "N 50%, Co 25%"}, {"frequency_cm-1": 211, "symmetry": "Ag", "relative_intensity": null, "raman_active": true, "kinetic_energy": "N 65%, Sr 22%", "motion": "shifts CN groups"}, {"frequency_cm-1": 247, "symmetry": "Au (∥ c)", "relative_intensity": 6, "raman_active": false, "kinetic_energy": "N 77%, Sr 17%", "motion": "shifts CN groups"}, {"frequency_cm-1": 247, "symmetry": "E1g", "relative_intensity": null, "raman_active": true, "kinetic_energy": "N 72%, Sr 18%", "motion": "shifts CN groups"}, {"frequency_cm-1": 258, "symmetry": "E2u", "relative_intensity": null, "raman_active": false, "kinetic_energy": "N 77%", "motion": "shifts CN groups"}, {"frequency_cm-1": 265, "symmetry": "Bg", "relative_intensity": null, "raman_active": false, "kinetic_energy": "N 84%", "motion": "shifts CN groups"}, {"frequency_cm-1": 424, "symmetry": "Bu", "relative_intensity": null, "raman_active": false, "kinetic_energy": "C 88%", "motion": "turns CN groups"}, {"frequency_cm-1": 428, "symmetry": "Ag", "relative_intensity": null, "raman_active": true, "kinetic_energy": "C 85%", "motion": "turns CN groups"}, {"frequency_cm-1": 534, "symmetry": "E2u", "relative_intensity": null, "raman_active": false, "kinetic_energy": "C 84%", "motion": "turns CN groups"}, {"frequency_cm-1": 536, "symmetry": "E1g", "relative_intensity": null, "raman_active": true, "kinetic_energy": "C 83%, N 15%", "motion": "turns CN groups"}, {"frequency_cm-1": 551, "symmetry": "Ag", "relative_intensity": null, "raman_active": true, "kinetic_energy": "N 58%, C 41%", "motion": "shifts CN groups"}, {"frequency_cm-1": 553, "symmetry": "Bu", "relative_intensity": null, "raman_active": false, "kinetic_energy": "N 59%, C 41%", "motion": "shifts CN groups"}, {"frequency_cm-1": 582, "symmetry": "E2g", "relative_intensity": null, "raman_active": true, "kinetic_energy": "C 86%", "motion": "turns CN groups"}, {"frequency_cm-1": 583, "symmetry": "E1u (⊥ c)", "relative_intensity": 4, "raman_active": false, "kinetic_energy": "C 86%", "motion": "turns CN groups"}, {"frequency_cm-1": 620, "symmetry": "Au (∥ c)", "relative_intensity": 3, "raman_active": false, "kinetic_energy": "C 82%", "motion": "turns CN groups"}, {"frequency_cm-1": 620, "symmetry": "Bg", "relative_intensity": null, "raman_active": false, "kinetic_energy": "C 80%", "motion": "turns CN groups"}, {"frequency_cm-1": 632, "symmetry": "E1u (⊥ c)", "relative_intensity": 0, "raman_active": false, "kinetic_energy": "N 38%, Co 36%, C 26%", "motion": "shifts CN groups"}, {"frequency_cm-1": 633, "symmetry": "E2g", "relative_intensity": null, "raman_active": true, "kinetic_energy": "N 38%, Co 37%, C 25%", "motion": "shifts CN groups"}, {"frequency_cm-1": 1667, "symmetry": "E2g", "relative_intensity": null, "raman_active": true, "kinetic_energy": "C 59%, N 41%", "motion": "stretches C–N"}, {"frequency_cm-1": 1702, "symmetry": "E1u (⊥ c)", "relative_intensity": 100, "raman_active": false, "kinetic_energy": "C 59%, N 41%", "motion": "stretches C–N"}, {"frequency_cm-1": 1764, "symmetry": "Ag", "relative_intensity": null, "raman_active": true, "kinetic_energy": "C 59%, N 41%", "motion": "stretches C–N"}, {"frequency_cm-1": 1780, "symmetry": "Bu", "relative_intensity": null, "raman_active": false, "kinetic_energy": "C 59%, N 41%", "motion": "stretches C–N"}]}, "structure": {"cell": {"a": 8.68, "c": 5.389}, "sites": [["Sr", "6h", 0.372, 0.0655, 0.25], ["Co", "2c", "1/3", "2/3", 0.25], ["C", "6h", 0.1492, 0.6957, 0.25], ["N", "6h", 0.0236, 0.7248, 0.25]], "relaxed_in": "r²SCAN", "starting_structure": "a calculated one from the Materials Project"}, "ground_state": {"method": "r²SCAN", "program": "dft", "energy_above_hull_meV_per_atom": 0, "magnetic_order": "none"}, "notes_on_the_results": {"notes": ["The Born charges, as means over directions and each element's atoms, are 2.37 for Sr, −3.53 for Co, 1.53 for C and −2.73 for N."]}, "run_times": {"this_property": ["r²SCAN DFPT Γ-point phonons, permittivity and Born charges with their ground state (20 atoms, 45 k-points, 45-point k-mesh for the density and further k-points of its own for the field's response): 50 s on 16 vCPUs (AMD EPYC)."]}}